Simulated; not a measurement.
{"material": "amorphous Ta₅₉Ti₃₁Hf₁₀ oxide", "family": "optical oxide films and glasses", "design": {"base": "Ta", "second": "Ti", "second_percent": 31, "third": "Hf", "third_percent": 10, "fourth": null, "fourth_percent": 0}, "nominal_atomic_percent": {"Hf": 3.03, "O": 69.65, "Ta": 17.91, "Ti": 9.41}, "method": "The learned potential PET-MAD-S 1.6 cooled 6 melts of about 100 atoms (starting temperature 3900 to 4500 K) at 86 to 99 K/ps, with its pressure corrected to DFT's, to 45% of their starting temperature, and then to 300 K in a few ps. r²SCAN+rVV10 then relaxed each glass's atoms and volume at 0 K. Springs kept the hot anions from pairing. So fast a quench leaves more disorder than a real glass has, and the composition may really crystallise or unmix. VASP then calculated the cells in r²SCAN+rVV10 at one k-point, without spin. A cell counts as relaxed if no force is over 0.15 eV/Å. A learned potential proposes how the ions follow a strain or a field, and directions in which it slides are pinned. That can leave one cell's modulus a fifth too high. The moduli are Voigt's averages, an upper bound. Neighbours are counted within 1.32 times the cation's usual distance to its three nearest anions, and their means are over the cations. The mean bond length averages each kind of bond's median. The formation energy is from the elements' crystals and molecules, whose runs had their own cutoff and k-meshes, with no correction. The electrons' responses are plain r²SCAN's. The spectrum is of independent electrons on a finer mesh, with the empty bands raised by HSE06's shift. Tauc's line is fitted where α is 30,000 to 200,000 per cm, and no gap is given where it ends well below the cells' lowest transitions. The index is at 633 nm, from ε∞ in a finite field, with that spectrum's dispersion.", "check_against_measurements": {"summary": "Against measurements on dense films and bulk glasses of oxides and oxynitrides, this method's mean error, and its root-mean-square error in a change, were: density 1% low and 5% (45 cases); Young's modulus 18% low and 21% (29 cases); index 1% high and 3% (34 cases); dielectric constant κ 3% low and 37% (76 cases); Tauc gap 13% low and 23% (31 cases, and 1 with no value). Over amorphous materials of all sorts, they were 1% high and 2% for 50 bond lengths, and 1% high and 13% for 53 coordination numbers. No formation energy or thermal conductivity was compared.", "properties": {"density": {"bar": "met", "least_change_taken_as_resolved": "12%"}, "Young's modulus": {"bar": "missed, with an error in a change of 21% (23% among films), against a bar of 11% and 64% for predicting no change", "least_change_taken_as_resolved": "26%"}, "refractive index": {"bar": "missed, with an error in a change of 4.1% among films, against a bar of 3.5% and 19% for predicting no change", "least_change_taken_as_resolved": "7%"}, "dielectric constant κ": {"bar": "missed, with an error in a change of 37% (45% among films), against a bar of 15% and 90% for predicting no change", "least_change_taken_as_resolved": "57%"}, "Tauc gap": {"bar": "missed, with an error in a change of 23%, against a bar of 9% and 39% for predicting no change", "least_change_taken_as_resolved": "26%"}, "mean bond length": {"bar": "missed, with an error in a change of 2.7% among films, against a bar of 2% and 22% for predicting no change", "least_change_taken_as_resolved": "4%"}, "mean coordination number": {"bar": "missed, with an error in a change of 13% (15% among films), against a bar of 10% and 69% for predicting no change", "least_change_taken_as_resolved": "17%"}}}, "density_g_per_cm3": {"mean": 6.831, "standard_error": 0.066, "cells": 6}, "youngs_modulus_gpa": {"mean": 102.435, "standard_error": 7.464, "cells": 6}, "refractive_index": {"mean": 2.182, "standard_error": 0.013, "cells": 4}, "static_dielectric_constant": {"mean": 21.436, "standard_error": 0.694, "cells": 4}, "tauc_gap_ev": {"mean": 4.365, "standard_error": 0.033, "cells": 4}, "mean_coordination": {"mean": 5.661, "standard_error": 0.053, "cells": 6}, "mean_bond_length_angstrom": {"mean": 1.968, "standard_error": 0.007, "cells": 6}, "formation_energy_ev_per_atom": {"mean": -3.159, "standard_error": 0.009, "cells": 6}, "reuss_lower_bound_on_youngs_modulus_gpa": 91.079, "neighbours": {"Hf": {"O": {"number": 6.389, "median_distance_angstrom": 2.11}}, "O": {"Hf": {"number": 0.274, "median_distance_angstrom": 2.11}, "Ta": {"number": 1.486, "median_distance_angstrom": 1.972}, "Ti": {"number": 0.707, "median_distance_angstrom": 1.904}}, "Ta": {"O": {"number": 5.778, "median_distance_angstrom": 1.972}}, "Ti": {"O": {"number": 5.211, "median_distance_angstrom": 1.904}}}, "spectrum": {"note": "Near and below the gap it includes the defect states that so fast a quench leaves.", "photon_energy_ev": [3.4, 3.9, 4.4, 4.9, 5.4, 5.9, 6.4, 6.9, 7.4], "epsilon_2": [0.0, 0.0, 0.075, 0.853, 2.841, 4.646, 5.385, 5.742, 5.558]}, "notes_on_the_results": {"remarks": ["HSE06's highest filled and lowest empty levels at Γ, which may be a defect's, lie 4.27, 4.23, 4.54, 4.10 eV apart in the cells. It puts the six levels on each side of the gap 1.17 eV further apart, on average, than r²SCAN does.", "Tauc's line is fitted to the cells' mean r²SCAN spectrum of independent electrons, raised by that much, where α is 30,000 to 200,000 cm⁻¹. α first reaches 10,000 cm⁻¹ at 4.50 eV and 100,000 cm⁻¹ at 5.00 eV.", "The cells' own indices are 2.173, 2.164, 2.172, 2.220, and those cells' mean density is 6.798 g/cm³."]}, "run_times": ["melt and quench on the learned potential PET-MAD-S 1.6 (with VASP's single points, to correct its pressure), 6 runs (99 to 102 atoms): 4,042 to 11,151 s each on 4 vCPUs (AMD EPYC, Intel Xeon).", "r²SCAN+rVV10 relaxation in VASP, 6 runs (99 to 102 atoms): 1,015 to 2,663 s each on 16 vCPUs (AMD EPYC, Intel Xeon).", "r²SCAN response to a field in VASP, 4 runs (99 to 102 atoms): 1,515 to 3,978 s each on 16 vCPUs (AMD EPYC, Intel Xeon).", "r²SCAN response to a field in VASP (again, by damped steps, as the Born charges had missed their sum rule), 2 runs (99 to 102 atoms): 2,876 to 5,661 s each on 16 vCPUs (AMD EPYC, Intel Xeon).", "r²SCAN+rVV10 force constants in VASP, 4 runs (99 to 102 atoms): 623 to 1,446 s each on 16 vCPUs (AMD EPYC, Intel Xeon).", "r²SCAN+rVV10 elastic constants in VASP, 6 runs (99 to 102 atoms): 1,005 to 1,626 s each on 16 vCPUs (AMD EPYC, Intel Xeon).", "HSE06 levels in VASP, 4 runs (99 to 102 atoms): 286 to 393 s each on 16 vCPUs (AMD EPYC, Intel Xeon).", "r²SCAN optical spectrum in VASP, 4 runs (99 to 102 atoms): 737 to 927 s each on 16 vCPUs (AMD EPYC, Intel Xeon)."]}